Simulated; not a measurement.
{"reaction": "InH3(NCMe) → InH3 + MeCN", "what": "Loss of NCMe from (acetonitrile)trihydridoindium as a neutral molecule, in the gas", "ligands": {"NCMe": "acetonitrile"}, "about": "Each species is calculated as one uncharged molecule in vacuum, in its lowest form found, whatever its form in a real solid, liquid or vapour. Molecules are chosen to fill series, and some have never been made.", "series": ["Loss of NCMe from MH3(NCMe) as a neutral molecule, in the gas", "Loss of L from InH3L as a neutral molecule, in the gas", "Loss of NCMe from In(NCMe)Z3 as a neutral molecule, in the gas"], "method": {"program": "The DFT code, in Gaussian basis sets, with all electrons and scalar relativity (X2C).", "structures": "Shapes, conformers and spins were searched with the learned potential OrbMol-v2. The lowest few of each spin were then relaxed in PBE0-D3(BJ), which also gave the harmonic vibrations. That used x2c-TZVPPall on C and H, and the energies' basis on other atoms.", "energies": "Single points on those structures, each with a search for lower electronic states, in x2c-TZVPPall (quadruple zeta from K on) with added diffuse functions, and with no counterpoise correction. Open shells are unrestricted, and so is a singlet where that lowers it. Each species has the spin that is lowest in ωB97M-V, which is the main method. ωB97M(2) is a double hybrid.", "CCSD(T)": "On restricted Hartree–Fock orbitals, in x2c-TZVPPall, plus MP2's change on going to x2c-QZVPPall with added diffuse functions. Hf to Hg instead have cc-pwCVTZ-PP and cc-pwCVQZ-PP, with core potentials. The valence is correlated, with any shells just under it, and the rest is frozen. It isn't extrapolated to a complete basis.", "thermal_terms": "An ideal gas at 1 bar, of rigid rotors with PBE0-D3(BJ)'s unscaled harmonic vibrations. The entropy of modes under about 100 cm⁻¹ is damped by Grimme's formula. Only one conformer counts, so entropies and free energies of floppy molecules are rough. All the methods share these terms, and the spin–orbit shift.", "charges_and_bond_orders": "Intrinsic charges and spin populations come from the DFT code's own form of intrinsic atomic orbitals, and bond orders are Wiberg–Mayer indices in similar orbitals.", "spin_orbit_coupling": "Its shift is that of self-consistent two-component PBE0, in a triple-zeta basis with spin–orbit core potentials on heavy atoms. A light degenerate radical has its first-order lowering instead, and a free F, Cl or Br atom has its hydride's shift plus that lowering (an atom's from the DFT code's built-in PBE atom)."}, "check_against_measurements": "On 25 measured binding enthalpies of neutral ligands (mostly CO on transition metals, and amines and ethers on group 13), ωB97M-V is off by a mean of 13 kJ/mol (12%), and misses the marks that were set beforehand. Its changes between like molecules are 52% off, and 23 of the 27 clear ones have the right sign. The other methods' mean errors are PBE0-D3(BJ) 14% (a miss), r²SCAN-D4 17% (a miss), ωB97M(2) 27% (a miss), CCSD(T) 9.9% on 18. CCSD(T)'s leaves out 2 cases with a free Cu atom or opposed spins, withheld by a rule made after this check showed that such values can be far off.", "check_of_the_search": "Of 139 random reactions that were searched again, with 2.5 times the effort and other random starts, 0 of 263 species and 2 of 32 saddles came out over 4 kJ/mol lower. The largest fall in a barrier was 41 kJ/mol (13%). The reaction enthalpies moved by a mean of 0.1 kJ/mol (0.04%). That leaves out 1 whose repeat hadn't ended.", "products_less_reactants": {"enthalpy_at_298_K_kJ_per_mol": {"ωB97M-V": 50.3, "PBE0-D3(BJ)": 50.4, "r²SCAN-D4": 54.4, "ωB97M(2)": 52.8, "CCSD(T)": 50.8}, "agreement": "The 5 values agree on its sign. They span 4 kJ/mol, or 8% of ωB97M-V's.", "its_parts_kJ_per_mol": {"ωB97M-V electronic energy": 56.6, "spin–orbit shift": -0.2, "PBE0-D3(BJ) zero-point energy": -6.0, "heating to 298 K": -0.1}, "PBE0-D3(BJ)_entropy_at_298_K_J_per_mol_K": 115, "ωB97M-V_Gibbs_energy_at_1_bar_kJ_per_mol": {"298 K": 16, "500 K": -9, "700 K": -35}, "D3(BJ)_dispersion's_part_of_PBE0's_value_kJ_per_mol": 4.7}, "the_broken_bond_in_PBE0-D3(BJ)": {"ligand": "NCMe", "distances_Å": {"In–N": 2.409}, "bond_order": 0.34, "relaxed_force_constant_N_per_m": 45, "ligand's_intrinsic_charge_e": 0.18, "ligand's_Bader_charge_e": 0.05, "electronic_energy_to_part_the_unrelaxed_fragments_kJ_per_mol": 63, "their_relaxation_afterwards_kJ_per_mol": {"the rest": -6, "the ligand": 0}}, "ceilings_on_the_rate": {"method": "A rough ceiling, as no path was searched: the equilibrium constant, times the rate at which the two products would rejoin if every collision of hard spheres 5 Å across did so, and at most kT/h. A barrier to rejoining, a change of spin or the need to line up makes the real rate lower, perhaps by powers of ten. It's the forward rate alone, in the high-pressure limit, so a small molecule at a reactor's pressure can be far slower, and a surface far faster. The rates aren't checked against measurements, and an error of 10 kJ/mol changes one 8-fold at 300 °C. The methods share their entropies, whose error can be tenfold too, and isn't in the spread.", "200 °C": {"log10_of_the_rate_per_s": {"ωB97M-V": 10.5, "PBE0-D3(BJ)": 10.5, "r²SCAN-D4": 10.0, "ωB97M(2)": 10.2, "CCSD(T)": 10.4}, "spread_across_methods_in_powers_of_ten": 0.5, "in_ωB97M-V": {"set_by": "the products' parting", "ΔH_kJ_per_mol": 48, "log10_of_the_prefactor_of_exp(−ΔH/RT)_per_s": 15.8}}, "300 °C": {"log10_of_the_rate_per_s": {"ωB97M-V": 11.5, "PBE0-D3(BJ)": 11.5, "r²SCAN-D4": 11.1, "ωB97M(2)": 11.3, "CCSD(T)": 11.4}, "spread_across_methods_in_powers_of_ten": 0.4, "in_ωB97M-V": {"set_by": "the products' parting", "ΔH_kJ_per_mol": 46, "log10_of_the_prefactor_of_exp(−ΔH/RT)_per_s": 15.7}}, "400 °C": {"log10_of_the_rate_per_s": {"ωB97M-V": 12.2, "PBE0-D3(BJ)": 12.2, "r²SCAN-D4": 11.9, "ωB97M(2)": 12.0, "CCSD(T)": 12.1}, "spread_across_methods_in_powers_of_ten": 0.3, "in_ωB97M-V": {"set_by": "the products' parting", "ΔH_kJ_per_mol": 45, "log10_of_the_prefactor_of_exp(−ΔH/RT)_per_s": 15.7}}}, "species": [{"species": "InH3(NCMe)", "name": "(acetonitrile)trihydridoindium", "formula": "C2H6InN", "spin": "singlet", "starts_relaxed": {"by the learned potential": 40, "by DFT, until clearly higher": 1}, "in_PBE0-D3(BJ)": {"bonds_to_the_centre": [{"ligand": "H", "count": 3, "distances_Å": {"In–H": 1.733}, "bond_order": 0.93, "relaxed_force_constant_N_per_m": 181, "ligand's_intrinsic_charge_e": -0.2}, {"ligand": "NCMe", "count": 1, "distances_Å": {"In–N": 2.409}, "bond_order": 0.34, "relaxed_force_constant_N_per_m": 45, "ligand's_intrinsic_charge_e": 0.18}], "angles_degrees": {"H–In–H": [119], "H–In–N": [96]}, "centre's_charge_e": {"intrinsic": 0.42, "Bader": 1.15}, "dipole_moment_D": 7.29, "highest_filled_level_eV": -7.11, "orbital_gap_eV": 6.37, "zero_point_energy_kJ_per_mol": 168.7, "entropy_at_298_K_J_per_mol_K": 357, "strongest_harmonic_infrared_bands_[cm⁻¹,km/mol]": [[601, 322], [626, 310], [1459, 26], [1773, 729], [2424, 49]], "atoms_Å": "In 0.000 0.000 0.000; H -1.206 -0.730 -1.008; H 1.667 -0.391 -0.270; H -0.397 1.442 0.876; C -0.607 -3.112 3.863; C -0.435 -2.214 2.745; N -0.298 -1.502 1.859; H -1.664 -3.344 3.990; H -0.057 -4.036 3.681; H -0.230 -2.644 4.772"}}, {"species": "InH3", "name": "indium trihydride", "formula": "H3In", "spin": "singlet", "starts_relaxed": {"by the learned potential": 16, "by DFT, until clearly higher": 3}, "in_PBE0-D3(BJ)": {"bonds_to_the_centre": [{"ligand": "H", "count": 3, "distances_Å": {"In–H": 1.725}, "bond_order": 0.94, "relaxed_force_constant_N_per_m": 189, "ligand's_intrinsic_charge_e": -0.18}], "angles_degrees": {"H–In–H": [120]}, "centre's_charge_e": {"intrinsic": 0.55, "Bader": 1.1}, "dipole_moment_D": 0.0, "highest_filled_level_eV": -8.17, "orbital_gap_eV": 6.27, "zero_point_energy_kJ_per_mol": 43.5, "entropy_at_298_K_J_per_mol_K": 229, "strongest_harmonic_infrared_bands_[cm⁻¹,km/mol]": [[603, 333], [622, 185], [1812, 604]], "atoms_Å": "In 0.000 0.000 0.000; H -1.164 -0.651 -1.095; H 1.631 -0.562 -0.040; H -0.467 1.212 1.135"}}, {"species": "MeCN", "name": "acetonitrile", "formula": "C2H3N", "smiles": "CC#N", "spin": "singlet"}], "run_times": ["search over shapes, conformers and spins, with the learned potential OrbMol-v2, 3 runs (4 to 10 atoms): 12 to 47 s each on 4 vCPUs (AMD EPYC).", "PBE0-D3(BJ) relaxations and vibrations, in the DFT code, 3 runs (4 to 10 atoms): 22 to 116 s each on 4 vCPUs (AMD EPYC).", "single points in four functionals, with PBE0's charges and bond orders, in the DFT code, 3 runs (4 to 10 atoms): 14 to 90 s each on 4 vCPUs (AMD EPYC).", "PBE0 single points without and with spin–orbit coupling, in the DFT code, 3 runs (4 to 10 atoms): 4 to 9 s each on 4 vCPUs (AMD EPYC, Intel Xeon).", "CCSD(T) in a triple-zeta basis, and MP2 in a quadruple-zeta one, in the DFT code (10 atoms): 24 s on 16 vCPUs (AMD EPYC).", "CCSD(T) in a triple-zeta basis, and MP2 in a quadruple-zeta one, in the DFT code, 2 runs (4 to 6 atoms): 6 to 9 s each on 4 vCPUs (AMD EPYC).", "PBE0-D3(BJ) single points of the two unrelaxed fragments, in the DFT code (4 atoms): 8 s on 4 vCPUs (Intel Xeon)."]}